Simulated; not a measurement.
{"formula": "Hf2TiPt4Sb4", "space_group": "I-42m", "property": "relaxed structure and formation energy", "method": {"name": "r²SCAN", "program": "our DFT code", "known_error": "On compounds other than oxides and halides in our tests, it missed measured formation enthalpies by 0.06 eV per atom and volumes by 1.6% on average. Its competing phases and elements may have used one too. Put on one zero, their energies agreed within 0.13 meV per atom in nine of ten, but about one magnetic run in fifty ended in another state."}, "notes": ["A learned potential took the relaxation's first steps, and DFT finished it. No distortion of lower symmetry was looked for, except any that an order of spins or orbitals brings, so the crystal may be unstable against one.", "The values with spin–orbit coupling rest on a further run, with no atom moved. All the others leave it out. In our tests on six compounds, our DFT code and VASP differed by 0.01 eV per atom on average in the coupling's effect on the formation energy.", "The hull is built from a list of measured and predicted phases of these elements, in the same method. Most of those were relaxed by a learned potential and then loosely by DFT, which in a few left the potential's cell as it was.", "In our tests the cohesive energies of 22 transition metals missed by 0.4 eV per atom on average, and a compound carries its elements' errors in proportion.", "A label such as Sb1 counts that element's sites, in the structure's order.", "The formation energy is relative to hcp Hf, ω-Ti (lower in r²SCAN than its usual form), fcc Pt and rhombohedral Sb.", "Our list of phases has no other structure of this formula, so none was compared."], "caution": "Some of these results are doubtful; see the notes after them.", "values": {"formation_energy_eV_per_atom": -0.929, "energy_above_hull_meV_per_atom": 4, "cohesive_energy_eV_per_atom": 5.5, "band_gap_eV": 0.91, "gap_is_direct": false, "least_direct_gap_eV": 1.29, "density_g_per_cm3": 11.28, "volume_Å3_per_atom": 22.38, "magnetic_order": "none", "formation_energy_with_spin_orbit_eV_per_atom": -0.918, "band_gap_with_spin_orbit_eV": 0.94, "least_direct_gap_with_spin_orbit_eV": 1.19, "dimensions_of_bonding": 3, "is_polar": false, "nearest_neighbours_Å": {"Ti–Pt": 2.59, "Pt–Sb": 2.69, "Hf–Pt": 2.7}, "neighbours": {"Hf": "4 Pt at 2.70 Å and 6 Sb (2 at 3.10 and 4 at 3.16 Å)", "Ti": "4 Pt at 2.59 Å and 6 Sb (4 at 3.15 and 2 at 3.33 Å)", "Pt": "1 Ti at 2.59 Å, 4 Sb (1 at 2.69, 1 at 2.73 and 2 at 2.74 Å) and 2 Hf at 2.70 Å", "Sb1": "4 Pt at 2.74 Å, 2 Hf at 3.10 Å and 2 Ti at 3.15 Å", "Sb2": "4 Pt (2 at 2.69 and 2 at 2.73 Å), 4 Hf at 3.16 Å and 1 Ti at 3.33 Å"}, "lowest_mixture_of_other_formulas": [{"formula": "Hf3Pt4Sb4", "space_group": "I-42m", "share_of_atoms": 0.667, "formation_energy_eV_per_atom": -0.962, "structure_is_from": "OQMD"}, {"formula": "Ti3Pt4Sb4", "space_group": "I-42m", "share_of_atoms": 0.333, "formation_energy_eV_per_atom": -0.875, "structure_is_from": "OQMD"}], "energy_above_that_mixture_meV_per_atom": 4}, "structure": {"cell": {"a": 6.305, "c": 12.387}, "sites": [["Hf", "4d", 0, 0.5, 0.25], ["Ti", "2a", 0, 0, 0], ["Pt", "8i", 0.2299, 0.2299, 0.1284], ["Sb", "4c", 0, 0.5, 0], ["Sb", "4e", 0, 0, 0.2685]], "relaxed_in": "r²SCAN", "before_relaxation": {"source": "a calculated one from the Open Quantum Materials Database", "space_group": "I-42m", "cell": {"a": 6.313, "c": 12.404}, "sites": [["Hf", "4d", 0, 0.5, 0.25], ["Ti", "2a", 0, 0, 0], ["Pt", "8i", 0.2303, 0.2303, 0.128], ["Sb", "4c", 0, 0.5, 0], ["Sb", "4e", 0, 0, 0.2685]]}}, "notes_on_the_results": {"notes": ["The relaxed crystal is itself among the listed phases, one from OQMD.", "No moments survive from a start with parallel spins.", "The band gap is indirect, from the zone-boundary point k = (0.5, 0.5, 0.5) to the zone-boundary point k = (0, 0, 1). The least direct gap lies at Γ. Here k is in the reciprocal axes of the conventional cell.", "Without spin–orbit coupling, a narrow gap in r²SCAN of a compound of Sb, Te, Hg or Tl can be too wide as well as too narrow."]}, "run_times": {"relaxation_and_ground_state": ["The learned potential PET-MAD, first guess at the structure, which DFT may not use (11 atoms): 9 s on 4 vCPUs (AMD EPYC).", "Our DFT code, r²SCAN single point, 3 runs (11 atoms): from 8 s (32 k-points) to 19 s (147 k-points) on 4 vCPUs (AMD EPYC), summing to 46 s.", "Our DFT code, r²SCAN relaxation (11 atoms, 75 k-points, 5 steps): 24 s on 4 vCPUs (AMD EPYC).", "Our DFT code, r²SCAN single point with band energies, 2 runs (11 atoms, 36 k-points): 17 s (bands at 18 k-points) and 25 s (bands at 41 k-points) on 4 vCPUs (AMD EPYC).", "Our DFT code, r²SCAN+SOC single point with band energies (11 atoms, 32 k-points, bands at 9 k-points): 18 s on 16 vCPUs (AMD EPYC).", "Together these used 13 vCPU-minutes."]}}